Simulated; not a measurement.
{"formula": "KCo(SO4)2", "space_group": "C2/m", "property": "electric field gradients and quadrupole couplings", "method": {"name": "r²SCAN+U (U = 2.3 eV on Co)", "program": "dft", "known_error": "In our tests on 74 crystals, none a known magnet or with a U, 83 quadrupole couplings lay typically 10% from the measured ones, but small ones can be far off, and in four salts with nearly degenerate d orbitals Fe's Mössbauer splittings were mostly 1.6 to 3 times too large."}, "notes": ["The gradients are for atoms at rest. Vzz is the tensor's principal value of largest size. A coupling is the size of eQVzz/h, for the isotope's tabulated quadrupole moment Q (Stone, IAEA, INDC(NDS)-0833, 2021). A site's number counts its element's sites in the structure's order.", "The gradients are those of the magnetic state, whose order, uneven filling of the orbitals or slight distortion can give a site a gradient or an asymmetry that the structure's symmetry forbids. Where it makes a site's atoms differ, the largest is given. An NQR line leaves out the hyperfine field of that order, which would split it.", "The remaining notes are on the crystal's structure and ground state.", "In our tests on oxides, the gap in r²SCAN with a U missed measured ones by 0.5 eV on average, and was about as often too wide as too narrow.", "r²SCAN+U can choose the wrong magnetic order, or give one to a crystal that really has none."], "caution": "The crystal's structure or ground state is in some doubt; see the notes after the results.", "values": {"sites": {"K": {"Vzz_1e21_V_per_m2": -1.92, "asymmetry": 0.18, "isotope": "39K", "quadrupole_coupling_size_MHz": 2.79, "highest_NQR_line_MHz": 1.4}, "Co": {"Vzz_1e21_V_per_m2": -18.5, "asymmetry": 0.65, "Vzz_axis": "at 55° to its shortest bond (to O)", "isotope": "59Co", "quadrupole_coupling_size_MHz": 188, "highest_NQR_line_MHz": 38.4}, "S": {"Vzz_1e21_V_per_m2": -2.72, "asymmetry": 0.08, "isotope": "33S", "quadrupole_coupling_size_MHz": 4.57, "highest_NQR_line_MHz": 2.29}, "O1": {"Vzz_1e21_V_per_m2": 14.2, "asymmetry": 0.09, "isotope": "17O", "quadrupole_coupling_size_MHz": 8.78, "highest_NQR_line_MHz": 2.63}, "O2": {"Vzz_1e21_V_per_m2": 12.5, "asymmetry": 0.02, "isotope": "17O", "quadrupole_coupling_size_MHz": 7.75, "highest_NQR_line_MHz": 2.32}, "O3": {"Vzz_1e21_V_per_m2": 13.9, "asymmetry": 0.2, "isotope": "17O", "quadrupole_coupling_size_MHz": 8.62, "highest_NQR_line_MHz": 2.56}}}, "structure": {"cell": {"a": 8.068, "b": 5.18, "c": 7.793, "beta": 95.68}, "sites": [["K", "2a", 0, 0, 0], ["Co", "2c", 0, 0, 0.5], ["S", "4i", 0.3739, 0, 0.6974], ["O", "4i", 0.2437, 0, 0.5501], ["O", "4i", 0.3119, 0, 0.8654], ["O", "8j", 0.0187, 0.2672, 0.3186]], "relaxed_in": "r²SCAN+U (U = 2.3 eV on Co)", "starting_structure": "a calculated one, made by putting other elements into a structure from the Materials Project or the Crystallography Open Database and relaxing it with the learned potential PET-OMat"}, "ground_state": {"method": "r²SCAN+U", "program": "dft", "energy_above_hull_meV_per_atom": 0, "magnetic_order": "antiferromagnetic", "kind_of_order_is_decided_in_this_method": false}, "notes_on_the_results": {"notes": ["By Löwdin's projections, Co's d orbitals hold 6.82 electrons, and dxy + dx²−y² − (dxz + dyz)/2 − dz² is −0.60, with z along the axis of Vzz. These counts move charge from anions to cations, so they compare only between sites with like neighbours, and to about 0.03 electron. A positive imbalance makes Vzz more positive, but uneven p orbitals, which aren't counted, often outweigh it.", "The remaining notes are on the crystal's structure and ground state.", "In its magnetic order, a distortion shifts atoms by up to 0.01 Å, which is averaged out in the structure that is given.", "The electrons with a U may settle in several states, and this is the lowest that a search found in this cell."]}, "run_times": {"this_property": ["r²SCAN+U single point with electric field gradients (24 atoms, 128 k-points, spin-polarised): 67 s on 16 vCPUs (Intel Xeon).", "r²SCAN+U single point (24 atoms, 128 k-points, spin-polarised): 65 s on 16 vCPUs (Intel Xeon).", "Together these used 35 vCPU-minutes."]}}